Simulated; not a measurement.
{"formula": "Cu2Mn3V(PO4)6", "space_group": "P1", "property": "refractive index and optical absorption", "method": {"name": "r²SCAN+U by independent particles, moved to HSE06's gap, without excitons, local fields, phonons or spin–orbit coupling", "program": "dft", "known_error": "We have no test on magnets, and in our tests on 54 other crystals with direct gaps over 1.2 eV, it missed the refractive index measured below the gap by 3% on average."}, "notes": ["HSE06 can hold up moments and open a false gap in a compound that is really a metal, as many with one d electron or a mixed valence are.", "The onsets share the error of HSE06's gap. In our tests on 44 magnetic insulators of 3d metals, HSE06 missed the measured gap, mostly an edge of absorption, by 0.7 eV on average, and was usually too wide.", "Coordinates of k are in the reciprocal axes of the conventional cell.", "The remaining notes are on the crystal's structure and ground state.", "r²SCAN binds monovalent Cu in oxides too weakly against divalent Cu and the metal, by about 0.1 eV for each Cu atom in our test against measurement. So it makes Cu₂O unstable against CuO and Cu, though the real one is stable.", "r²SCAN+U can choose the wrong magnetic order, or give one to a crystal that really has none.", "With a U, an order of the d orbitals can distort a crystal far more than it really does."], "caution": "Some of these results are doubtful; see the notes after them.", "structure": {"cell": {"a": 8.091, "b": 8.374, "c": 8.442, "alpha": 116.62, "beta": 92.53, "gamma": 118.36}, "sites": [["Cu", "1a", 0, 0, 0], ["Cu", "1a", 0.4871, 0.9861, 0.4922], ["Mn", "1a", 0.3528, 0.2827, 0.6409], ["Mn", "1a", 0.6269, 0.6964, 0.3363], ["Mn", "1a", 0.8476, 0.2744, 0.1329], ["V", "1a", 0.1303, 0.7022, 0.8436], ["P", "1a", 0.0267, 0.7677, 0.2334], ["P", "1a", 0.2445, 0.5097, 0.4578], ["P", "1a", 0.434, 0.1977, 0.95], ["P", "1a", 0.5521, 0.785, 0.0284], ["P", "1a", 0.7303, 0.4599, 0.5106], ["P", "1a", 0.9497, 0.206, 0.7462], ["O", "1a", 0.0195, 0.438, 0.8219], ["O", "1a", 0.0509, 0.8129, 0.0705], ["O", "1a", 0.0905, 0.3469, 0.2579], ["O", "1a", 0.1034, 0.1624, 0.6809], ["O", "1a", 0.1773, 0.6243, 0.6083], ["O", "1a", 0.2246, 0.0037, 0.9139], ["O", "1a", 0.2253, 0.9144, 0.39], ["O", "1a", 0.2972, 0.3761, 0.4948], ["O", "1a", 0.3826, 0.8064, 0.9723], ["O", "1a", 0.4184, 0.6912, 0.447], ["O", "1a", 0.4391, 0.1782, 0.7597], ["O", "1a", 0.4549, 0.397, 0.0979], ["O", "1a", 0.5357, 0.5897, 0.8777], ["O", "1a", 0.5428, 0.803, 0.2165], ["O", "1a", 0.5582, 0.2804, 0.5237], ["O", "1a", 0.5936, 0.1619, 0.9973], ["O", "1a", 0.6815, 0.5961, 0.4756], ["O", "1a", 0.7499, 0.0547, 0.5901], ["O", "1a", 0.7608, 0.9833, 0.0688], ["O", "1a", 0.7978, 0.3433, 0.3595], ["O", "1a", 0.8762, 0.8159, 0.3007], ["O", "1a", 0.8881, 0.619, 0.7082], ["O", "1a", 0.9312, 0.1664, 0.9127], ["O", "1a", 0.9499, 0.5314, 0.1499]], "relaxed_in": "r²SCAN+U (U = 1.7 eV on Mn and 1 eV on V)", "starting_structure": "a calculated one from the Materials Project"}, "values": {"refractive_index_at_long_wavelengths": 1.92, "electronic_permittivity": 3.7, "refractive_index_at_589_nm": 2.04, "refractive_index_at_589_nm_by_polarisation": {"at 47° from c": 1.96, "at 38° from b": 2.05, "at 15° from a": 2.09}, "birefringence_at_long_wavelengths": 0.111, "birefringence_at_589_nm": 0.124, "abbe_number": null, "onset_of_direct_absorption_at_1_per_μm_eV": 2.41, "onset_above_band_gap_eV": 0.05, "onset_of_direct_absorption_at_10_per_μm_eV": 3.1, "direct_absorption_at_589_nm_per_μm": 0, "efficiency_of_an_ideal_solar_cell_0.5_μm_thick_by_direct_absorption_percent": 12.6}, "ground_state": {"method": "r²SCAN+U", "program": "dft", "energy_above_hull_meV_per_atom": 62, "magnetic_order": "ferrimagnetic", "kind_of_order_is_decided_in_this_method": false}, "notes_on_the_results": {"notes": ["Every transition is moved up by 1.75 eV, which makes the least direct gap 2.41 eV, as in HSE06. The band gap in HSE06 is 2.36 eV, and without a phonon or the flip of a spin nothing is absorbed between the two.", "The transition across r²SCAN+U's least direct gap, at the zone-boundary point k = (0.5, −0.5, 0), is forbidden or nearly so: its Kane energy 2|p|²/m is under 0.01 eV. No transition at that point up to 3.0 eV higher has a mean Kane energy of 1 eV.", "The polarisations' onsets lie close together: their spread, from where one reaches 1 per μm to where all do, is 0.02 eV.", "Up to 9 eV, the mean ε₂, smoothed by 0.1 eV, has peaks of 1.4 at 3.1 eV, 2.7 at 5.2 eV and 2.0 at 7.4 eV.", "The mean index rises by 0.0696 from 656 to 486 nm, for an Abbe number of 14.9, which doesn't count, since the crystal absorbs at or near those wavelengths.", "Sunlight (AM1.5G) offers 8.0 mA/cm² above the band gap of 2.36 eV, of which a film 500 nm thick on a mirror, with no reflection at its front, absorbs 6.7. With only the radiative loss of a perfect absorber with that gap, a film's efficiency would be 12.6%. That is as uncertain as the absorption near the edge.", "The shift exceeds the gap that it corrects, so the strength of the absorption near the edge is uncertain. Where that absorption is strong, the index is uncertain too, even at long wavelengths. In a magnet one shift for all transitions is crude, and those within an ion's own shell, which colour many such crystals, are missing.", "The remaining notes are on the crystal's structure and ground state.", "The crystal's relaxation began in space group R3 with 36 atoms in the primitive cell, and didn't keep that symmetry.", "The magnetic order is undecided, since the lowest states are too close to rank with confidence.", "The crystal has moments on Cu, which has no U, and in our tests on such compounds the gap in r²SCAN+U was typically a third of HSE06's."]}, "run_times": {"this_property": ["HSE06 single point with band energies (36 atoms, 3×3×3 k-mesh, bands at 8 k-points, spin-polarised): 2.1 min on 32 vCPUs (AMD EPYC).", "r²SCAN+U single point with independent-particle optics (36 atoms, 120 k-points, 60-point k-mesh for the optics, 255 bands, k·p interpolation between the k-points, spin-polarised): 5.1 min on 16 vCPUs (AMD EPYC).", "r²SCAN+U single point with independent-particle optics (36 atoms, 120 k-points, 1 k-point for the optics, 65 empty bands, spin-polarised): 5.8 min on 16 vCPUs (AMD EPYC).", "Together these used 4.0 vCPU-hours."]}}